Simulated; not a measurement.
{"material": "rock-salt MgO with 2 Be for Mg in 16 formula units, with its cations in a quasi-random order, as a (111) film clamped to the lattice of VN", "wanted": "its permittivity, soft modes and gap, as a capacitor's dielectric", "series": ["rock-salt MgO with n times 1 Be for Mg, with its cations in a quasi-random order, as a (111) film clamped to the lattice of VN: the share changes", "rock-salt MgO with 2 Be for Mg in 16 formula units, with its cations in a quasi-random order, as a (hkl) film clamped to the lattice of VN: the film's plane changes", "rock-salt MgO with 2 Be for Mg in 16 formula units, with its cations in a quasi-random order, as a (111) film clamped to the lattice of an electrode: the electrode changes"], "method": "Plane-wave PAW DFT in VASP 6.6.1 (a patched build, r10), at 0 K and without spin, in a neutral periodic cell, Mg₁₄Be₂O₁₆. It has a cutoff of 600 eV, mostly the GW potentials, a correction for Pulay stress, and 16 k-points, moved a quarter of a step off Γ. Its cations' order is the one in that cell whose pair correlations are nearest to a random alloy's. The learned potential PET-MAD searched for distortions from 33 shaken starts, and PBEsol relaxed its lowest 3 minima and went on from the lowest. As each Be can leave its site in many ways, the stress-free cell at first had three searches, of which a later one replaced the first only if PBEsol put it 3 meV per formula unit lower. Each functional relaxed the atoms and the lattice itself, and went on downhill wherever a vibration at Γ was unstable, alone or with a strain, whose stiffness was taken from the learned potential. So only distortions with this cell's period were tried. PBEsol then relaxed the cell again from the lowest minimum of at least eight more searches, each four times as long as the first and from another seed. None ended in another form of this phase that was clearly lower. Lower forms may remain. The film is a bulk cell with no surfaces, which can stretch and shear out of its plane. Its strain is counted from the stress-free cell's lattice in the same functional, with the shear that its dopants' order gives it, and is positive in tension. The electrode gives only its lattice, which is relaxed in that functional without spin. The misfit is between the two crystals' lattices, each averaged to its ideal phase's symmetry. Force constants are by central differences: along all 93 directions in PBEsol, and along the soft and polar ones (14 in r²SCAN+rVV10 and 11 in the LDA) in the others, with PBEsol's between the rest. Optical permittivities and Born charges are by perturbation theory, which VASP doesn't have for meta-GGAs. So each permittivity that is labelled r²SCAN+rVV10 has that functional's structure and forces, but PBEsol's optical part and Born charges on that structure. For fields of 1 MV/cm, the atoms are relaxed at fixed strain under the field's forces on their zero-field Born charges, with the symmetry that the field leaves. Gaps are on a finer mesh through Γ. A hybrid's is for the r²SCAN+rVV10 structure, as PBEsol's gap there plus the hybrid's change from it on a coarse mesh. The dielectric-dependent hybrid is PBE0 with its share of exact exchange set to 1 over PBEsol's mean optical permittivity there.", "definitions": "Permittivities are relative and at fixed strain, for one domain with classical ions at 0 K, and have no part from moving walls, hopping defects or carriers. a, b and c are the conventional axes of the ideal rock-salt structure, as this cell deforms them. Where it shears them, values along a, b and c are along the three perpendicular directions that lie nearest to them. A mean is a third of the trace. A numerical range is for every force constant being 0.1 eV/Å² stiffer or softer, and a permittivity is given as over a value where a direction that carries a dipole is too flat to resolve. The permittivity between two fields is the change in electric displacement over the change in field, each applied to the relaxed cell. An axis's soft mode is the lowest transverse vibration that gives at least a tenth of the ions' permittivity along it, or else the one that gives most. Where several give about a tenth, a slight change in the forces can change which that is. Even with no strain, a film's plane can split equal vibrations, and so their share. A negative frequency is an imaginary one. A polar distortion is one that allows a polarisation which the ions on their ideal sites wouldn't, and may be only a dopant's off-centring. Shifts are from the nearest ideal sites, less the anions' mean shift. Their polarisation has no part from the electrons, and includes that of the atoms that move around a dopant or vacancy, which isn't ferroelectricity. Space groups hold within 0.012 Å, and coordinations are Hoppe's effective ones. A cell's framework is the bonds of the cations on Mg's sites, up to 1.3 times each one's mean length. The cell counts as its phase while it keeps most of the ideal framework's bonds, gains few others, and keeps roughly its shape, so it may be tilted, distorted, or rebuilt around a dopant.", "known_errors": ["Against measurements, where the first method is judged by marks that were set beforehand. In these checks alone, a cell with any polar distortion counts as having a 1/ε of 0, since none of the measured crystals is ferroelectric.", "1/ε of rock-salt oxides at room temperature, in r²SCAN+rVV10, PBEsol and the LDA: 4 values are off by a mean 20%, 32% and 29%, or with signs −18%, −32% and −27% (mark 20%). That passes.", "1/ε between undoped oxides or their axes, in r²SCAN+rVV10, PBEsol and the LDA: 20 changes are off by 23%, 24% and 26% of their mean size (mark 50%); the sign is right in 20, 20 and 20 of 20 (mark 80%). That passes. Scored again afterwards, with each polar cell's own permittivity: 20 changes are off by 24%, 26% and 26% of their mean size; the sign is right in 20, 19 and 20 of 20.", "1/ε with doping or alloying, in rutile, perovskites and MgO, where Al in rutile has only a sign, in r²SCAN+rVV10, PBEsol and the LDA: 7 changes are off by 132%, 122% and 136% of their mean size (mark 50%); the sign is right in 8, 5 and 7 of 10 (mark 80%). That misses. Scored again afterwards, with each polar cell's own permittivity: 7 changes are off by 62%, 72% and 63% of their mean size; the sign is right in 8, 6 and 7 of 10.", "Anatase's soft mode under strain, with no measurement on strained rutile, in r²SCAN+rVV10, PBEsol and the LDA: 3 changes are off by 113%, 121% and 62% of their mean size (mark 50%); the sign is right in 3, 3 and 3 of 3 (mark 100%). That misses.", "The permittivity in a field has no check against measurements for such oxides.", "Undoped oxides' soft modes at room temperature, in r²SCAN+rVV10, PBEsol and the LDA: 11 values are off by a mean 17%, 27% and 15%, or with signs −14%, −27% and −9% (mark 15%). That misses.", "Lattice constants from rutile to RuO₂, IrO₂ and SnO₂, in r²SCAN+rVV10, PBEsol and the LDA: 6 changes are off by 10%, 17% and 16% of their mean size (mark 20%); the sign is right in 6, 6 and 6 of 6 (mark 100%). That passes.", "Undoped oxides' lattice constants at room temperature, in r²SCAN+rVV10, PBEsol and the LDA: 12 values are off by a mean 0.2%, 0.3% and 1.2%, or with signs −0.2%, −0.3% and −1.2% (mark 0.5%). That passes.", "Undoped oxides' optical permittivity, which for the first method is PBEsol's on its structure, in r²SCAN+rVV10, PBEsol and the LDA: 7 values are off by a mean 15%, 16% and 15%, or with signs 15%, 16% and 15% (mark 10%). That misses.", "Undoped oxides' gaps, mostly optical ones, in HSE06, the dielectric-dependent hybrid, r²SCAN+rVV10, PBEsol and the LDA: 18 values are off by a mean 8%, 6%, 29%, 42% and 40%, or with signs −2.6%, 3.0%, −29%, −42% and −40% (mark 10%); 11 changes are off by 38%, 20%, 38%, 48% and 43% of their mean size (mark 50%); the sign is right in 10, 11, 10, 9 and 10 of 11 (mark 80%). That passes.", "Measured films of about Mg₁₃Be₃O₁₆ have a permittivity of 18 (Lee and others), nearly twice MgO's, which this method misses: r²SCAN+rVV10 gives about 9.6, against MgO's 9.5.", "A finer k-mesh moved a soft mode's force constant by up to 0.1 eV/Å² in rutile, anatase and SrTiO₃, which is about 3% of a permittivity of 100, and 30% of one of 1,000. Equivalent axes can differ by as much. Four cases were repeated whole on finer meshes, which moved their gaps by under 1%.", "In the first 63 repeats in Quantum ESPRESSO, with other potentials, PBEsol's 1/ε differed by a median 3%. Soft crystals differed more: KTaO₃'s permittivity was about 330 here and 2,500 there, and BaO's 109 and 75.", "A doped cell is one arrangement, and not an average over them. So the arrangement, and the cell's shape, can decide the sign of a change, and of a trend with the share.", "The learned potential slightly favours polar forms. Of the first 135 cells that were searched again from another seed, two ended lower, by 1 and 4 meV per formula unit. "], "static_permittivity_normal_to_the_film": {"r²SCAN+rVV10": 9.23, "PBEsol": 9.96, "LDA": 9.6}, "static_permittivity_along_a_b_c": {"r²SCAN+rVV10": [9.97, 9.2, 9.32], "PBEsol": [10.9, 9.92, 10.3], "LDA": [10.7, 9.55, 9.78]}, "mean_static_permittivity": {"r²SCAN+rVV10": 9.5, "PBEsol": 10.4, "LDA": 9.99}, "principal_static_permittivities": {"r²SCAN+rVV10": [8.83, 9.69, 9.97], "PBEsol": [9.41, 10.8, 10.9], "LDA": [9.02, 10.3, 10.7]}, "optical_permittivity_along_a_b_c": {"PBEsol on the r²SCAN+rVV10 structure": [3.18, 3.16, 3.16], "PBEsol": [3.19, 3.18, 3.18], "LDA": [3.14, 3.12, 3.12]}, "normal to the film": {"static_permittivity's_numerical_range": {"r²SCAN+rVV10": [9.18, 9.29], "PBEsol": [9.89, 10.0], "LDA": [9.53, 9.67]}, "permittivity_between_fields_of_±1_MV_per_cm": {"r²SCAN+rVV10": 9.22, "PBEsol": 9.97, "LDA": 9.61}, "polarisation_gained_in_each_field_uC_per_cm2": {"r²SCAN+rVV10": [0.73, 0.73], "PBEsol": [0.79, 0.8], "LDA": [0.76, 0.76]}, "energy_stored_in_each_field_J_per_cm3": {"r²SCAN+rVV10": [0.36, 0.36], "PBEsol": [0.4, 0.4], "LDA": [0.38, 0.38]}}, "soft_mode_along_a_b_c_per_cm": {"r²SCAN+rVV10": [404, 486, 480], "PBEsol": [393, 483, 478], "LDA": [393, 498, 492]}, "its_share_of_the_ions'_permittivity": {"r²SCAN+rVV10": [0.13, 0.11, 0.1], "PBEsol": [0.11, 0.13, 0.12], "LDA": [0.15, 0.16, 0.11]}, "the_cell's_lowest_and_highest_optical_vibration_per_cm": {"PBEsol": [194, 798]}, "gap_eV": {"r²SCAN+rVV10": 5.76, "PBEsol": 4.83, "LDA": 5.18, "HSE06": 6.7, "dielectric-dependent hybrid": 8.13}, "dielectric-dependent_hybrid's_share_of_exact_exchange": 0.316, "space_group": {"r²SCAN+rVV10": "P1, with a polar distortion", "PBEsol": "P1, with a polar distortion", "LDA": "P1, with a polar distortion"}, "a_b_c_A": {"r²SCAN+rVV10": [4.131, 4.123, 4.123], "PBEsol": [4.123, 4.122, 4.122], "LDA": [4.083, 4.085, 4.085]}, "angles_deg": {"r²SCAN+rVV10": [89.7, 89.1, 89.2], "PBEsol": [89.1, 88.7, 88.8], "LDA": [89.3, 88.9, 89.0]}, "volume_per_formula_unit_A3": {"r²SCAN+rVV10": 17.55, "PBEsol": 17.5, "LDA": 17.03}, "mean_polar_shift_of_Mg_along_a_b_c_A": {"r²SCAN+rVV10": [0.008, -0.024, 0.024], "PBEsol": [0.007, -0.023, 0.022], "LDA": [0.006, -0.022, 0.021]}, "polarisation_of_the_ions'_shifts_by_formal_charges_uC_per_cm2": {"r²SCAN+rVV10": 18.1, "PBEsol": 16.1, "LDA": 16.1}, "as_a_film": {"normal_along_a_b_c": [0.58, 0.58, 0.58], "electrode's_a_A": {"r²SCAN+rVV10": [4.095], "PBEsol": [4.074], "LDA": [4.045]}, "strain_of_a_that_sets_the_plane_percent": {"r²SCAN+rVV10": [-1.76], "PBEsol": [-2.75], "LDA": [-2.26]}, "mean_stress_in_the_plane_GPa": {"r²SCAN+rVV10": -7.0, "PBEsol": -10.3, "LDA": -9.0}, "energy_over_the_stress-free_cell_meV_per_formula_unit": {"r²SCAN+rVV10": 13.5, "PBEsol": 31.0, "LDA": 21.5}}, "what_explains_them_in_r²SCAN+rVV10": {"by_element": {"Be": {"mean_bond_A": 1.64, "shortest_bond_A": 1.599, "coordination": 3.0, "largest_shift_A": 0.7, "mean_PBEsol_born_charge_along_a_b_c_e": [2.03, 1.97, 1.98]}, "Mg": {"mean_bond_A": 2.064, "shortest_bond_A": 1.978, "coordination": 5.9, "largest_shift_A": 0.1, "mean_PBEsol_born_charge_along_a_b_c_e": [1.95, 1.95, 1.96]}, "O": {"largest_shift_A": 0.18, "mean_PBEsol_born_charge_along_a_b_c_e": [-1.96, -1.96, -1.96]}}, "framework's_bonds": {"ideal": 96, "lost": 6, "new": 0}, "valence_edge": {"over_the_mean_potential_at_the_oxygen_cores_eV": 121.55, "elements'_shares": {"O": 0.97}}, "conduction_edge": {"over_the_mean_potential_at_the_oxygen_cores_eV": 127.31, "elements'_shares": {"O": 0.5, "Mg": 0.38, "Be": 0.12}}}, "changes": {"from": "rock-salt MgO with 2 Be for Mg in 16 formula units, with its cations in a quasi-random order, as a (111) film at 0% biaxial strain", "1000 over the static permittivity normal to the film": {"r²SCAN+rVV10": 3.0, "PBEsol": 1.4, "LDA": -0.2, "methods_agree_on_the_sign": "too close to tell"}, "1000 over the mean static permittivity": {"r²SCAN+rVV10": 2.3, "PBEsol": -0.3, "LDA": -1.5, "methods_agree_on_the_sign": "no"}, "the permittivity between fields of ±1 MV/cm normal to the film": {"r²SCAN+rVV10": -0.28, "PBEsol": -0.13, "LDA": 0.02, "methods_agree_on_the_sign": "too close to tell"}, "the gap, in eV": {"r²SCAN+rVV10": 0.26, "PBEsol": 0.37, "LDA": 0.33, "HSE06": 0.26, "dielectric-dependent hybrid": 0.29, "methods_agree_on_the_sign": "yes"}}, "r²SCAN+rVV10_structure": {"cell_A": [[4.181, 4.166, 4.171], [4.126, 4.142, -4.076], [-4.135, 4.08, -4.147]], "fractional_positions": {"Be": "0.2480 0.9257 0.7513; 0.2514 0.2354 0.9142", "Mg": "0.0097 0.2530 0.2509; 0.0045 0.0054 0.0031; 0.9952 0.7414 0.7573; 0.9991 0.5000 0.4938; 0.5015 0.2494 0.7453; 0.2498 0.4972 0.2441; 0.2502 0.7480 0.4973; 0.4901 0.0133 0.4892; 0.7458 0.0070 0.2531; 0.7595 0.2510 0.5095; 0.7551 0.5024 0.7574; 0.4950 0.7606 0.2476; 0.5050 0.4879 0.0119; 0.7396 0.7607 0.9995", "O": "0.0213 0.9912 0.5254; 0.0162 0.2524 0.7630; 0.9836 0.5171 0.9996; 0.4868 0.0174 0.9989; 0.2498 0.9951 0.2561; 0.5032 0.5039 0.5047; 0.9972 0.7567 0.2521; 0.2496 0.4774 0.7659; 0.2508 0.2585 0.4943; 0.5156 0.2518 0.2646; 0.7521 0.0029 0.7546; 0.4762 0.7638 0.7543; 0.2498 0.7622 0.9832; 0.7484 0.5045 0.2530; 0.7514 0.2528 0.0031; 0.7484 0.7537 0.5016"}}, "run_times": ["a search with the learned potential PET-MAD, 12 runs (8 to 32 atoms): 43 to 333 s each on 16 vCPUs (AMD EPYC).", "a search with the learned potential PET-MAD, 9 runs (32 atoms): 117 to 192 s each on 32 vCPUs (AMD EPYC, Intel Xeon).", "PBEsol relaxation in VASP, 14 runs (32 atoms): 74 to 134 s each on 32 vCPUs (AMD EPYC, Intel Xeon).", "PBEsol forces on displaced atoms in VASP, 22 runs (32 atoms): 267 to 1,038 s each on 32 vCPUs (AMD EPYC, Intel Xeon).", "r²SCAN+rVV10 relaxation in VASP, 2 runs (32 atoms): 678 to 977 s each on 32 vCPUs (AMD EPYC).", "PBEsol permittivity and Born charges by perturbation theory in VASP, 4 runs (32 atoms): 235 to 353 s each on 32 vCPUs (AMD EPYC).", "r²SCAN+rVV10 forces on displaced atoms in VASP, 14 runs (32 atoms): 210 to 473 s each on 32 vCPUs (AMD EPYC, Intel Xeon).", "r²SCAN+rVV10 relaxation under constant forces in VASP, 4 runs (32 atoms): 382 to 687 s each on 32 vCPUs (AMD EPYC).", "PBEsol relaxation under constant forces in VASP, 4 runs (32 atoms): 67 to 110 s each on 32 vCPUs (AMD EPYC, Intel Xeon).", "LDA relaxation in VASP, 2 runs (32 atoms): 85 to 135 s each on 32 vCPUs (AMD EPYC).", "LDA forces on displaced atoms in VASP, 8 runs (32 atoms): 51 to 401 s each on 32 vCPUs (AMD EPYC, Intel Xeon).", "LDA permittivity and Born charges by perturbation theory in VASP, 2 runs (32 atoms): 261 to 317 s each on 32 vCPUs (AMD EPYC).", "LDA relaxation under constant forces in VASP, 4 runs (32 atoms): 105 to 137 s each on 32 vCPUs (AMD EPYC).", "PBEsol relaxation in VASP, 3 runs (8 atoms): 245 to 1,305 s each on 16 vCPUs (AMD EPYC, Intel Xeon).", "r²SCAN+rVV10 relaxation in VASP, 3 runs (8 atoms): 906 to 1,260 s each on 16 vCPUs (AMD EPYC, Intel Xeon).", "LDA relaxation in VASP (8 atoms): 1,143 s on 16 vCPUs (Intel Xeon).", "r²SCAN+rVV10 levels on a fine mesh in VASP (32 atoms): 123 s on 32 vCPUs (Intel Xeon).", "PBEsol levels on a fine mesh in VASP, 3 runs (32 atoms): 61 to 129 s each on 32 vCPUs (AMD EPYC, Intel Xeon).", "LDA levels on a fine mesh in VASP (32 atoms): 94 s on 32 vCPUs (Intel Xeon).", "HSE06 single point in VASP, 2 runs (32 atoms): 370 to 399 s each on 32 vCPUs (AMD EPYC, Intel Xeon).", "dielectric-dependent hybrid single point in VASP (32 atoms): 692 s on 32 vCPUs (AMD EPYC)."]}